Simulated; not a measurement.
{"step": "Ni(CH2CHCH2)2* → Ni(CH2CHCH2)* + CH2CHCH2*", "face": "NiAl(100)", "about": "Part of a network of reactions for the thermal atomic layer deposition of NiAl on itself. The slab was cut from the crystal at rev-vdW-DF2's lattice (a = 2.881 Å), and is 8.6 Å thick, with its lowest 57% of atoms held and Al outermost. In rev-vdW-DF2 its surface energy is 26% above that of the lowest face that was tried, (110), at chemical potentials midway between those of the film's equilibria with its two neighbouring solids. In rev-vdW-DF2's tests of this slab with Cl, CO and an adatom, a finer k-mesh than the energies' moved an energy of adsorption by up to 0.02 eV (1.4%), a wider cell (where the site was the same) by 0.007 eV (0.4%), and more held layers by 0.03 eV (1.9%), where the percentages are of those energies' mean size.", "method": "Plane-wave PAW DFT in our DFT code. rev-vdW-DF2 made the structures and vibrations, from starts that learned potentials proposed, and r²SCAN+rVV10, optB88-vdW and RPBE are single points on those structures. optB88-vdW is close kin to rev-vdW-DF2, so their agreement shows little, and RPBE has no dispersion, so it binds large fragments too weakly. A star marks what is adsorbed. Each fragment is alone in its cell on a clean face, where a film that grows is crowded and rough. Energies are electronic, with no zero-point energy unless they say so. The slab is Al48Ni36, with its lowest 48 atoms held, in a cell of 1.00 nm² by 25 Å, with a dipole correction. Its k-mesh is 2×2 shifted for structures and 3×3 shifted for energies, which are extrapolated from a Gaussian smearing of 0.2 eV. Each energy had a search for lower electronic states. rev-vdW-DF2's also tested for a magnet, and the other methods have spin only where it found one. Wavenumbers are with the slab held still, so by the reduced mass the stretch of a bond to one of its atoms is too low, by up to about half where that atom is much the lighter. Reactants and products are each at their lowest found, and apart, from runs that aren't among those timed here. For a metal complex that any cycle doses, a whole silane, H2, O2, O3 and N2O, that is only among the forms in which it lands from the gas. Free molecules and solids were relaxed in rev-vdW-DF2 too, in cells and meshes of their own, and each method has one cutoff for them and the slab. Atoms count as bonded within 1.22 times the sum of their covalent radii plus 0.1 Å, and hollows of different stacking aren't told apart.", "search": "The learned potential PET-MAD began 32 scans, and refined the lowest, which it also tried at 24 other places. Another learned potential climbed from 32 copies of the lowest tops. DFT tried 2 of the lowest paths, and a lower one may exist. Moves between sites and conformers are taken to be faster than the step. One calculator jumped between all these structures, which is the likely cause of any warning on its trajectory's energy.", "known_errors": ["Against 15 barriers of small molecules on Ru, Rh, Ir and NiAl, derived from measurements (three are those of functionals that match molecular beams, one of them RPBE), the mean absolute error was 0.41 eV (46% of the mean size) in rev-vdW-DF2, 0.50 (55%) in r²SCAN+rVV10, 0.35 (39%) in optB88-vdW and 0.16 (18%) in RPBE. On average rev-vdW-DF2 put the 7 from the gas 0.56 eV (77%) too low, the 5 splittings on the surface 0.29 eV (31%) too low and the 3 recombinations 0.28 eV (22%) too high. In rev-vdW-DF2, 29 differences between them of over 0.2 eV (0.87 on average) were 58% off, and 86% had the right sign. So rev-vdW-DF2 missed our pass mark (0.2 eV and 25%, with differences under 50% off and 85% right in sign). RPBE met it. Trends between faces are barely tested. No measured case had a halogen, a precursor or a large ligand, or was on Mo or a silicide.", "In all 26 whole reactions that were checked against tabulated enthalpies (of metal halides, carbonyls and RuO₄), all four methods put the way from the gaseous precursor to the film too far uphill, by a mean 1.6 to 1.9 eV a molecule (47% to 57% of the mean size). Their spread doesn't show this error, and how it's shared among the steps is unknown.", "A random 162 steps were searched again on PET-MAD alone, about three times as hard and from another seed. In rev-vdW-DF2 its top was over 0.1 eV lower (about 14% of a typical barrier) in 24, and that much higher in 11. Only 10 of the lower ones were converged saddles that lead to the products, and those were at most 0.5 eV lower.", "As a test of the program alone, VASP made r²SCAN+rVV10 single points on the same structures for 1099 steps of smaller fragments without spin. Its barriers differed from our DFT code's by a mean 0.004 eV (0.6% of their mean size), and by at most 0.03."], "outcome": "The top is a saddle that was converged on DFT's forces, with a negative curvature along its mode. DFT relaxations from its two sides gave the structures before and after it. Those could stop at 0.05 eV/Å, so either may be a shelf and no true minimum.", "top_above_the_reactants_eV": {"rev-vdW-DF2": -0.02, "r²SCAN+rVV10": 0.0, "optB88-vdW": -0.01, "RPBE": -0.11, "range": "0.11 eV, of values near zero (0.02 eV without RPBE)"}, "top_above_the_free_molecule_eV": {"rev-vdW-DF2": -3.72, "r²SCAN+rVV10": -3.99, "optB88-vdW": -3.75, "RPBE": -2.23, "range": "1.76 eV, 51% of their mean size (0.27 eV without RPBE)", "signs": "agree"}, "reaction_energy_eV": {"rev-vdW-DF2": -1.14, "r²SCAN+rVV10": -1.11, "optB88-vdW": -1.18, "RPBE": -1.3, "range": "0.19 eV, 16% of their mean size (0.07 eV without RPBE)", "signs": "agree"}, "rates": {"about": "By transition-state theory, at kT/h over the highest in free energy of the top and the two sides, with no tunnelling, diffusion or count of equivalent paths. Where two fragments meet, a constant is per site, and is to be multiplied by both coverages. The adsorbate's atoms vibrate harmonically on a rigid slab, with imaginary modes and those under 50 cm⁻¹ raised to that, which understates the entropy of what is loosely bound.", "°C": [200, 300, 400], "forward": {"rev-vdW-DF2_zero_point_change_to_the_top_eV": -0.01, "rev-vdW-DF2_prefactor_over_the_top_at_300_°C_per_s": "9.9e+12", "log10_rate_constant_per_s": {"rev-vdW-DF2": [13.0, 13.1, 13.1], "r²SCAN+rVV10": [13.0, 13.1, 13.1], "optB88-vdW": [13.0, 13.1, 13.1], "RPBE": [13.0, 13.1, 13.1], "range": [0.0, 0.0, 0.0], "range_without_RPBE": [0.0, 0.0, 0.0]}}, "backward": {"rev-vdW-DF2_zero_point_change_to_the_top_eV": -0.02, "rev-vdW-DF2_prefactor_over_the_top_at_300_°C_per_s": "7.1e+12", "log10_rate_constant_per_s": {"rev-vdW-DF2": [0.8, 3.0, 4.6], "r²SCAN+rVV10": [1.1, 3.2, 4.7], "optB88-vdW": [0.4, 2.7, 4.3], "RPBE": [-0.9, 1.6, 3.4], "range": [2.0, 1.6, 1.3], "range_without_RPBE": [0.7, 0.5, 0.4]}}, "from_the_gas": {"about": "Of an ideal gas that is trapped at every collision, and then either leaves or takes this step, on 15 sites a nm².", "collisions_per_site_and_s_at_10_Pa": [6800.0, 6200.0, 5700.0], "log10_chance_per_collision": {"rev-vdW-DF2": [0.0, 0.0, 0.0], "r²SCAN+rVV10": [0.0, 0.0, 0.0], "optB88-vdW": [0.0, 0.0, 0.0], "RPBE": [0.0, 0.0, 0.0], "range": [0.0, 0.0, 0.0], "range_without_RPBE": [0.0, 0.0, 0.0]}}}, "in_rev-vdW-DF2": {"apart": {"Ni(CH2CHCH2)2*": "Ni to 4 Al and 1 Ni; C to 1 Al (×5)", "Ni(CH2CHCH2)*": "Ni to 4 Al and 1 Ni; C to 1 Al (×2)", "CH2CHCH2*": "C to 1 Al (×3)"}, "along_the_path": {"before": {"eV_against_the_top_on_the_structures_mesh": -0.04, "parting_Ni1–C13_Å": 2.32, "bonded": "Ni to 4 Al and 1 Ni; C to 1 Al (×4)"}, "top": {"eV_against_the_top_on_the_structures_mesh": 0.0, "parting_Ni1–C13_Å": 2.76, "bonded": "Ni to 4 Al and 1 Ni; C to 1 Al (×4)"}, "after": {"eV_against_the_top_on_the_structures_mesh": -0.77, "parting_Ni1–C13_Å": 4.1, "bonded": "Ni to 4 Al and 1 Ni; C to 1 Al (×4)"}}, "at_the_top": {"bonds_to_the_slab_Å": {"Ni1–Al(s)": [2.35, 2.35, 2.39, 2.39], "Ni1–Ni(s)": [2.64], "C2–Al(s)": [2.36], "C7–Al(s)": [2.36], "C10–Al(s)": [2.06], "C15–Al(s)": [2.06]}, "own_bonds_Å": {"Ni1–C2": 2.17, "Ni1–C5": 1.93, "C2–C5": 1.44, "Ni1–C7": 2.17, "C5–C7": 1.44, "C10–C13": 1.5, "C13–C15": 1.5}, "bader_charge_e": -3.44, "bader_charges_e": {"Ni1": -1.19, "C2": -0.4, "C5": -0.1, "C7": -0.4, "C10": -0.63, "C13": -0.17, "C15": -0.63}, "work_function_eV": {"clean": 4.22, "with_it": 3.79}, "d_band_centre_of_the_bonded_atoms_when_clean_eV": -1.98, "largest_move_of_a_slab_atom_Å": 0.19, "wavenumbers_cm-1": "116i 107 113 125 144 154 160 185 187 324 324 335 415 429 437 502 559 578 626 681 743 762 834 873 907 946 953 964 968 1005 1038 1043 1137 1159 1186 1235 1342 1357 1388 1404 1415 2814 2816 2873 2875 2954 2957 3030 3036 3065 3067", "structure_Å": "Ni1 0.00 0.00 1.19; C2 -1.78 -0.30 2.40; H3 -2.71 0.28 2.23; H4 -1.98 -1.29 2.83; C5 -0.68 0.45 2.94; H6 -0.07 0.04 3.76; C7 -0.40 1.76 2.40; H8 0.43 2.32 2.83; H9 -1.30 2.39 2.23; C10 2.15 -2.92 1.99; H11 1.22 -3.41 2.31; H12 2.97 -3.33 2.63; C13 2.14 -1.43 2.17; H14 1.58 -1.06 3.03; C15 3.52 -0.86 1.99; H16 3.61 0.19 2.31; H17 4.22 -1.46 2.63; Ni(s) -0.13 0.09 -1.44; Al(s) -2.07 -0.41 0.06; Al(s) -0.42 2.07 0.06; Al(s) 1.93 0.38 -0.08; Al(s) 0.39 -1.93 -0.08; Al(s) 2.67 -3.53 0.10; Al(s) 4.28 -1.11 0.10"}}, "notes": ["In RPBE the top lies below the reactants or the products, so the barrier is only the rise to the higher of those."], "run_times": ["a search for a fragment's poses with the learned potential PET-MAD (101 atoms): 1,590 s on 16 vCPUs (AMD EPYC).", "a search for a step's saddles with the learned potential PET-MAD (101 atoms): 798 s on 16 vCPUs (AMD EPYC).", "rev-vdW-DF2 search for a saddle and its ends in our DFT code, with the learned potential PET-MAD choosing the steps (101 atoms): 1,239 s on 16 vCPUs (Intel Xeon).", "rev-vdW-DF2 relaxation of a slab in our DFT code (84 atoms): 53 s on 16 vCPUs (Intel Xeon).", "rev-vdW-DF2 single point on a slab in our DFT code, with a search for lower electronic states, 3 runs (84 to 101 atoms): 25 to 516 s each on 16 vCPUs (AMD EPYC, Intel Xeon).", "r²SCAN+rVV10 single point on a slab in our DFT code, with a search for lower electronic states, 2 runs (84 to 101 atoms): 103 to 214 s each on 16 vCPUs (AMD EPYC, Intel Xeon).", "optB88-vdW single point on a slab in our DFT code, with a search for lower electronic states, 2 runs (84 to 101 atoms): 37 to 133 s each on 16 vCPUs (AMD EPYC, Intel Xeon).", "RPBE single point on a slab in our DFT code, with a search for lower electronic states, 2 runs (84 to 101 atoms): 37 to 58 s each on 16 vCPUs (AMD EPYC, Intel Xeon).", "searches for saddles and their ends with a learned potential, and not DFT (101 atoms): 28 s on one shared H100.", "rev-vdW-DF2 force constants of an adsorbate by finite differences in our DFT code, 3 runs (101 atoms): 316 to 1,157 s each on 16 vCPUs (AMD EPYC, Intel Xeon)."]}